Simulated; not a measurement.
{"material": "amorphous SiO₂/largely crystalline HfO₂ with an oxide layer of 75% Al and 25% Li", "family": "dipole layers between amorphous silica and largely crystalline hafnia", "design": {"dopant": "Al", "codopant": "Li", "share": 25}, "added_cations_1e14_per_cm2": {"Al": 5.44, "Li": 1.81}, "method": "Learned potentials made this structure. NEP89 quenched the two films, and PET-MAD relaxed them, and then, with every mass set to 25 u, melted the middle of the stack at 5000 K, held it at 3200 K for 4.5 ps, cooled it to 1400 K in 9 ps and then to 100 K, and relaxed it. r²SCAN at 500 eV (PAW, Γ point, dipole correction) then relaxed it for up to 12 steps, towards 0.12 eV/Å. Atoms tagged 0 stayed where the potentials put them, and those tagged 2 moved as one body. The undoped stacks' and crystalline oxides' values were calculated beforehand in the DFT code, with the same PAW files. A threshold shift is the vacuum step of a blank, which is the same stack with a layer of HfO₂, less this stack's.", "check_against_measurements": "This method missed its check: for six elements, differences between mean shifts were 0.32 V off, where 0.25 was allowed and predicting no change gives 0.44. That supports a large change's direction, and not its size. The other quantities are unchecked. Measured with Al alone, in other stacks: +40 mV for each 10¹⁴/cm² (Suarez-Segovia et al., IEEE Electron Device Letters), and +0.12 V for 0.56 nm of its oxide (Zheng et al., IEEE Transactions on Electron Devices, 2022). No measured shift was compared for Li.", "limits": "There is no silicon channel, gate metal or fixed charge, and the layer was put at the interface by hand. The potentials have no explicit long-range electrostatics. PET-MAD's energies favour large dipoles more than r²SCAN's do, so it probably exaggerates differences between layers. The slab's free faces can set its gap. The melt's height is fixed by an assumed volume for each oxide, which the added thickness mostly repeats.", "note": "This is one small glass. Its step scatters from glass to glass by 0.6 to 1.2 V, depending on the layer, so only the mean of many is a prediction. A state's shares are as the DFT code divides it among the atoms, and another division would give other shares.", "zero_of_the_shifts": "The blank only adds HfO₂ to HfO₂, which should shift nothing, yet its vacuum step lies 0.26 ± 0.05 V from that of the stack with no layer, for an unknown cause. So the zero of these shifts is unsure by about that much, and those from the blank were mostly more negative than the measured ones.", "threshold_shift_of_all_cells_V": {"mean": -0.305, "standard_error": 0.081, "cells": 128, "mean_from_the_stack_with_no_layer": -0.041}, "r2SCAN": {"vacuum_step_hafnia_less_silica_eV": -1.938, "slab_gap_eV": 3.456, "highest_filled_state_shares": {"O": 0.95, "Si": 0.04, "Hf": 0.0, "Al": 0.01, "Li": 0.0}, "lowest_empty_state_shares": {"O": 0.44, "Si": 0.0, "Hf": 0.56, "Al": 0.0, "Li": 0.0}, "threshold_shift_V": 0.413, "largest_force_left_eV_per_angstrom": 0.078, "dopants": {"Al": {"effective_coordination_number": 4.33, "oxygen_bond_angstrom": 1.807, "share_of_its_oxygens_on_Si": 0.62, "share_of_its_oxygens_on_Hf": 0.54}, "Li": {"effective_coordination_number": 2.93, "oxygen_bond_angstrom": 2.081, "share_of_its_oxygens_on_Si": 0.5, "share_of_its_oxygens_on_Hf": 0.33}}, "Si_O_Si_bridges": 39, "oxygens_on_one_Si": 18, "O_O_bonds": 0}, "structure_from_the_learned_potentials": {"cell_angstrom": [10.5, 10.5, 28.0], "elements": "O Si Si O O O Si O O O O Si O Si Si O Si Si O O O Si Si O O O O O O O O O Si O O O Si Si O O O Si O O O O Si O Si O Si O O O O Si O O Si Si O O Si Si O O Si O Si O O O Hf O O Hf O O Hf O O O Hf Hf Hf O O Hf O O Hf O O Hf O O O Hf O O O O O O Hf Hf O O O O O O O O O O O Hf Hf O O O O O O Hf Hf O O Hf O O Hf Hf Hf O O O O Hf O Hf Hf Hf Al O O Li Li O O O O O Al Al O O Al Al O Al", "tags": "110111100111101011111011101101111001010000000011000001100111110010010000122122112221122122111222111111122111211212221221112122122211222221111221111111111111111111", "positions_angstrom": [[1.476, 2.513, 9.612], [1.955, 8.241, 9.336], [0.545, 3.571, 8.752], [0.738, 2.981, 12.103], [10.402, 4.508, 9.906], [6.392, 4.835, 13.587], [6.108, 2.881, 10.91], [4.433, 6.752, 5.166], [5.133, 9.379, 5.662], [8.737, 9.324, 10.394], [4.838, 5.478, 9.39], [9.507, 5.57, 10.741], [8.383, 1.865, 14.298], [8.955, 9.348, 6.802], [4.316, 9.282, 11.128], [5.259, 4.156, 5.222], [0.12, 9.082, 14.187], [9.79, 9.196, 17.17], [10.111, 6.666, 11.717], [5.223, 1.903, 9.901], [8.422, 4.759, 11.684], [8.358, 6.497, 8.056], [2.348, 0.304, 12.928], [5.268, 6.656, 17.122], [4.901, 3.462, 11.789], [4.256, 7.725, 7.603], [8.777, 6.474, 9.589], [9.788, 9.252, 12.866], [6.817, 6.023, 7.979], [7.178, 2.076, 11.843], [1.613, 9.732, 13.957], [6.963, 10.315, 13.46], [5.942, 0.547, 9.311], [9.848, 2.943, 7.778], [9.446, 10.3, 8.016], [3.733, 10.311, 12.257], [4.066, 5.213, 5.6], [0.675, 1.845, 10.964], [5.896, 3.523, 7.632], [5.955, 1.586, 5.706], [10.474, 4.151, 5.489], [6.244, 3.152, 6.086], [1.408, 8.662, 7.839], [2.59, 8.597, 5.598], [10.284, 9.016, 5.877], [8.441, 7.936, 7.376], [7.73, 5.556, 12.899], [9.817, 1.301, 10.295], [6.064, 0.06, 6.32], [7.864, 3.404, 5.899], [1.165, 8.214, 6.306], [2.559, 4.74, 5.152], [1.379, 4.453, 7.655], [7.501, 0.886, 9.27], [1.461, 0.584, 11.586], [1.242, 4.994, 6.104], [0.971, 6.608, 6.135], [2.504, 6.678, 9.182], [7.11, 1.414, 13.313], [8.928, 0.141, 9.534], [5.613, 9.905, 10.378], [6.83, 3.958, 9.929], [9.262, 3.897, 6.564], [3.867, 6.323, 8.392], [3.279, 9.015, 9.922], [5.434, 0.229, 7.82], [4.122, 8.143, 6.005], [0.828, 8.522, 10.373], [6.134, 4.733, 8.693], [9.126, 5.378, 7.206], [7.634, 10.082, 6.163], [3.843, 5.244, 7.199], [2.147, 7.253, 18.136], [5.558, 7.702, 21.031], [5.556, 10.426, 20.838], [9.116, 1.845, 18.605], [9.057, 7.702, 21.03], [7.309, 5.216, 22.793], [9.525, 3.688, 15.225], [0.721, 9.173, 17.92], [9.06, 10.425, 20.838], [0.307, 2.775, 22.843], [9.057, 3.923, 22.42], [9.008, 5.729, 18.326], [4.433, 8.389, 16.447], [3.806, 5.217, 22.793], [9.055, 2.452, 21.03], [3.622, 3.345, 16.904], [3.806, 8.025, 22.845], [7.307, 2.774, 22.848], [6.166, 8.371, 13.548], [7.241, 1.544, 19.166], [7.234, 4.97, 17.241], [9.059, 9.172, 22.421], [0.308, 8.024, 22.844], [0.308, 10.467, 22.795], [9.911, 3.803, 18.682], [2.124, 0.269, 18.69], [4.822, 3.731, 18.335], [9.719, 5.319, 16.436], [9.227, 2.244, 16.639], [4.329, 1.418, 16.642], [9.207, 7.677, 17.183], [0.306, 5.217, 22.793], [2.058, 3.922, 22.419], [6.223, 5.746, 15.588], [5.69, 9.332, 17.742], [4.94, 7.128, 14.691], [7.307, 10.465, 22.795], [3.128, 9.11, 18.062], [3.769, 6.529, 19.209], [9.059, 5.176, 20.835], [4.888, 9.675, 14.965], [2.058, 10.425, 20.838], [5.558, 5.176, 20.837], [5.558, 2.451, 21.032], [3.886, 1.023, 19.236], [5.558, 3.923, 22.42], [7.307, 6.587, 21.319], [0.098, 7.601, 14.802], [2.067, 2.391, 17.984], [0.455, 6.259, 19.06], [2.058, 2.451, 21.03], [7.354, 6.433, 19.256], [3.808, 2.775, 22.846], [3.807, 1.336, 21.321], [5.647, 0.648, 18.235], [7.308, 8.024, 22.847], [2.056, 5.176, 20.836], [2.058, 9.172, 22.42], [0.334, 1.159, 19.268], [2.327, 4.934, 17.597], [0.306, 6.586, 21.318], [5.558, 9.173, 22.421], [0.306, 1.336, 21.32], [2.057, 7.703, 21.028], [3.807, 10.466, 22.796], [8.868, 10.451, 17.64], [0.833, 3.494, 14.857], [1.388, 4.05, 19.019], [3.146, 4.374, 13.533], [7.306, 1.337, 21.321], [3.807, 6.587, 21.319], [5.601, 5.529, 18.719], [1.851, 3.216, 13.456], [6.771, 0.875, 16.319], [4.796, 4.168, 15.464], [3.112, 6.162, 14.482], [3.523, 2.858, 10.392], [8.764, 5.327, 14.193], [7.381, 7.082, 12.585], [5.686, 2.035, 13.99], [4.895, 8.107, 12.059], [2.646, 1.658, 13.742], [5.328, 0.841, 15.28], [4.836, 3.778, 13.56], [2.689, 7.294, 16.3], [7.477, 7.32, 15.19], [9.192, 6.784, 15.431], [9.893, 8.393, 11.327], [9.791, 9.886, 15.533], [8.477, 0.781, 15.869]]}, "structure_after_r2SCAN": {"cell_angstrom": [10.5, 10.5, 28.0], "elements": "O Si Si O O O Si O O O O Si O Si Si O Si Si O O O Si Si O O O O O O O O O Si O O O Si Si O O O Si O O O O Si O Si O Si O O O O Si O O Si Si O O Si Si O O Si O Si O O O Hf O O Hf O O Hf O O O Hf Hf Hf O O Hf O O Hf O O Hf O O O Hf O O O O O O Hf Hf O O O O O O O O O O O Hf Hf O O O O O O Hf Hf O O Hf O O Hf Hf Hf O O O O Hf O Hf Hf Hf Al O O Li Li O O O O O Al Al O O Al Al O Al", "tags": "110111100111101011111011101101111001010000000011000001100111110010010000122122112221122122111222111111122111211212221221112122122211222221111221111111111111111111", "positions_angstrom": [[1.482, 2.514, 9.611], [1.958, 8.237, 9.327], [0.545, 3.571, 8.752], [0.741, 2.958, 12.104], [10.43, 4.513, 9.909], [6.41, 4.809, 13.548], [6.095, 2.884, 10.89], [4.433, 6.752, 5.166], [5.133, 9.379, 5.662], [8.734, 9.33, 10.388], [4.834, 5.473, 9.392], [9.524, 5.57, 10.729], [8.382, 1.852, 14.252], [8.955, 9.348, 6.802], [4.324, 9.271, 11.108], [5.259, 4.156, 5.222], [0.12, 9.06, 14.155], [9.78, 9.17, 17.113], [10.12, 6.661, 11.717], [5.211, 1.913, 9.88], [8.446, 4.739, 11.654], [8.358, 6.497, 8.056], [2.35, 0.283, 12.906], [5.303, 6.647, 17.079], [4.891, 3.468, 11.768], [4.256, 7.725, 7.603], [8.795, 6.48, 9.586], [9.775, 9.229, 12.845], [6.817, 6.023, 7.979], [7.169, 2.07, 11.812], [1.602, 9.727, 13.938], [6.96, 10.306, 13.433], [5.941, 0.559, 9.303], [9.848, 2.943, 7.778], [9.446, 10.3, 8.016], [3.733, 10.27, 12.258], [4.066, 5.213, 5.6], [0.682, 1.833, 10.951], [5.896, 3.523, 7.632], [5.955, 1.586, 5.706], [10.474, 4.151, 5.489], [6.244, 3.152, 6.086], [1.408, 8.662, 7.839], [2.59, 8.597, 5.598], [10.284, 9.016, 5.877], [8.441, 7.936, 7.376], [7.739, 5.535, 12.859], [9.819, 1.3, 10.288], [6.064, 0.06, 6.32], [7.864, 3.404, 5.899], [1.165, 8.214, 6.306], [2.559, 4.74, 5.152], [1.379, 4.453, 7.655], [7.5, 0.897, 9.269], [1.461, 0.567, 11.571], [1.242, 4.994, 6.104], [0.971, 6.608, 6.135], [2.503, 6.676, 9.18], [7.103, 1.404, 13.276], [8.925, 0.146, 9.526], [5.614, 9.925, 10.379], [6.832, 3.959, 9.926], [9.262, 3.897, 6.564], [3.867, 6.323, 8.392], [3.281, 9.014, 9.911], [5.434, 0.229, 7.82], [4.122, 8.143, 6.005], [0.832, 8.513, 10.37], [6.134, 4.733, 8.693], [9.126, 5.378, 7.206], [7.634, 10.082, 6.163], [3.843, 5.244, 7.199], [2.142, 7.218, 18.073], [5.558, 7.672, 20.975], [5.556, 10.395, 20.782], [9.122, 1.809, 18.55], [9.057, 7.671, 20.974], [7.309, 5.186, 22.736], [9.528, 3.654, 15.177], [0.72, 9.159, 17.842], [9.06, 10.395, 20.782], [0.306, 2.745, 22.786], [9.057, 3.893, 22.363], [9.011, 5.697, 18.274], [4.444, 8.367, 16.416], [3.806, 5.186, 22.737], [9.055, 2.421, 20.974], [3.62, 3.333, 16.83], [3.806, 7.994, 22.788], [7.307, 2.744, 22.792], [6.175, 8.349, 13.503], [7.247, 1.53, 19.118], [7.239, 4.931, 17.2], [9.058, 9.142, 22.365], [0.308, 7.994, 22.788], [0.308, 10.436, 22.739], [9.921, 3.768, 18.632], [2.131, 0.241, 18.628], [4.804, 3.716, 18.272], [9.722, 5.286, 16.39], [9.225, 2.218, 16.59], [4.318, 1.402, 16.586], [9.208, 7.648, 17.142], [0.306, 5.186, 22.737], [2.058, 3.892, 22.363], [6.251, 5.726, 15.544], [5.673, 9.341, 17.701], [4.97, 7.107, 14.652], [7.307, 10.435, 22.739], [3.128, 9.057, 18.038], [3.765, 6.49, 19.152], [9.059, 5.146, 20.779], [4.888, 9.648, 14.93], [2.058, 10.394, 20.782], [5.558, 5.146, 20.78], [5.558, 2.421, 20.976], [3.882, 0.993, 19.181], [5.558, 3.892, 22.363], [7.307, 6.557, 21.263], [0.119, 7.581, 14.775], [2.073, 2.367, 17.93], [0.452, 6.23, 19.017], [2.058, 2.42, 20.974], [7.356, 6.399, 19.208], [3.807, 2.745, 22.789], [3.807, 1.306, 21.265], [5.649, 0.654, 18.171], [7.308, 7.994, 22.79], [2.056, 5.146, 20.78], [2.058, 9.142, 22.364], [0.343, 1.132, 19.214], [2.307, 4.901, 17.535], [0.306, 6.556, 21.262], [5.558, 9.142, 22.365], [0.306, 1.306, 21.264], [2.057, 7.672, 20.972], [3.807, 10.436, 22.74], [8.86, 10.424, 17.588], [0.836, 3.436, 14.846], [1.391, 4.01, 18.956], [3.147, 4.354, 13.547], [7.306, 1.306, 21.265], [3.807, 6.557, 21.262], [5.6, 5.506, 18.661], [1.866, 3.189, 13.443], [6.769, 0.86, 16.266], [4.828, 4.154, 15.431], [3.119, 6.167, 14.449], [3.516, 2.937, 10.307], [8.777, 5.305, 14.15], [7.384, 7.056, 12.541], [5.684, 2.022, 13.955], [4.914, 8.081, 12.014], [2.66, 1.634, 13.723], [5.321, 0.816, 15.23], [4.843, 3.772, 13.536], [2.714, 7.248, 16.25], [7.509, 7.297, 15.149], [9.213, 6.744, 15.38], [9.89, 8.384, 11.302], [9.78, 9.859, 15.486], [8.47, 0.765, 15.816]]}, "run_times": ["melt and quench of 2 cells with the learned potential PET-MAD, 64 runs (162 atoms): 2,732 to 5,122 s each on 4 vCPUs (AMD EPYC, Intel Xeon).", "r²SCAN relaxation, 128 runs (162 atoms): 128 to 1,038 s each on 16 vCPUs (AMD EPYC, Intel Xeon).", "HSE06 single point, 4 runs (162 atoms): 562 to 957 s each on 16 vCPUs (AMD EPYC, Intel Xeon)."]}